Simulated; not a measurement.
{"formula": "ThCo3", "space_group": "R-3m", "property": "altermagnetism and spin splitting", "method": {"name": "r²SCAN", "program": "dft", "known_error": "Its classing of a given order agreed with a second analysis for all 137 antiferromagnets in our tests, so it is as sure as the calculated order and structure."}, "notes": ["The values leave out spin–orbit coupling.", "The remaining notes are on the crystal's structure and ground state.", "r²SCAN puts the magnetic metals Cr, Fe and Co too low in energy beside many of their compounds, so one that has been made can seem unstable, most of all where that element is among its competing phases.", "r²SCAN can give a metal moments that are too large, or that the real one lacks, and can choose the wrong order."], "caution": "The crystal's structure or ground state is in some doubt; see the notes after the results.", "values": {"is_altermagnet": false, "largest_spin_moment_within_a_sphere_μB": 1.54}, "structure": {"cell": {"a": 4.923, "c": 25.913}, "sites": [["Th", "3a", 0, 0, 0], ["Th", "6c", 0, 0, 0.1374], ["Co", "3b", 0, 0, 0.5], ["Co", "6c", 0, 0, 0.3307], ["Co", "18h", 0.1648, 0.8352, 0.4127]], "relaxed_in": "r²SCAN", "starting_structure": "a calculated one from the Materials Project"}, "ground_state": {"method": "r²SCAN", "program": "dft", "energy_above_hull_meV_per_atom": 54, "magnetic_order": "antiferromagnetic", "kind_of_order_is_decided_in_this_method": false}, "notes_on_the_results": {"notes": ["In the calculated order, spins are parallel out to 2.55 Å, and opposed in half of the Co1–Co3 pairs at 2.66 Å and in none of the Co2–Co2 pairs at 2.85 Å. An element's sites are numbered as they come in the structure. The real crystal's pattern can be another.", "It isn't an altermagnet, since a translation takes one spin's atoms to the other's, which makes the two spins' bands the same at every k-point. None of the orders that were searched is one.", "The remaining notes are on the crystal's structure and ground state.", "The magnetic order is undecided, since the lowest states are too close to rank with confidence.", "In its magnetic order, a distortion shifts atoms by up to 0.05 Å, which is averaged out in the structure that is given."]}}